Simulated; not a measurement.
{"formula": "CaAlH5", "space_group": "P2_1/c", "property": "elastic stiffness", "method": {"name": "r²SCAN, from the stresses under strains of about 1% with the atoms relaxed, at 0 K", "program": "dft", "known_error": "In our tests of r²SCAN on semiconductors and insulators without moments, the bulk modulus was typically 6% from the measured one (167 crystals), and the shear modulus 4%, mostly too high (57)."}, "notes": ["The constants are the independent ones, in Voigt's notation, with x along a and y in the plane of a and b.", "The first three moduli are a polycrystal's, as Hill's means of Reuss's and Voigt's bounds, and they give the sound speeds and the Debye temperature. The hydrostatic bulk modulus is a single crystal's, in the limit of zero pressure. The minimum conductivity is Cahill's estimate of what vibrations alone would carry in the same solid fully disordered, at high temperature, and isn't the crystal's.", "An elastically stable crystal can still have unstable vibrations.", "The remaining notes are on the crystal's structure and ground state.", "The gap in r²SCAN is typically 20 to 30% too narrow, by our tests."], "structure": {"cell": {"a": 8.309, "b": 6.901, "c": 12.346, "beta": 128.4}, "sites": [["Ca", "4e", 0.1595, 0.2296, 0.3497], ["Ca", "4e", 0.2815, 0.7693, 0.0433], ["Al", "4e", 0.2863, 0.2196, 0.6579], ["Al", "4e", 0.3059, 0.6921, 0.3106], ["H", "4e", 0.0612, 0.2137, 0.6308], ["H", "4e", 0.111, 0.7115, 0.1395], ["H", "4e", 0.1503, 0.5639, 0.3359], ["H", "4e", 0.1957, 0.6135, 0.8373], ["H", "4e", 0.2356, 0.057, 0.5381], ["H", "4e", 0.2281, 0.0979, 0.0461], ["H", "4e", 0.3842, 0.0296, 0.7875], ["H", "4e", 0.389, 0.1444, 0.3027], ["H", "4e", 0.4531, 0.6965, 0.7759], ["H", "4e", 0.4961, 0.6951, 0.4826]], "relaxed_in": "r²SCAN", "starting_structure": "a measured one from the Crystallography Open Database"}, "values": {"bulk_modulus_GPa": 47.1, "shear_modulus_GPa": 28.6, "young_modulus_GPa": 71.3, "poisson_ratio": 0.25, "elastically_stable": true, "elastic_constants_GPa": {"C11": 99.6, "C12": 20.9, "C13": 35.2, "C22": 86.5, "C23": 15.5, "C33": 105, "C44": 18.7, "C55": 47.5, "C66": 18.5, "C15": -4.5, "C25": -4.4, "C35": -14.3, "C46": -5.3}, "density_g_per_cm3": 1.73, "hydrostatic_bulk_modulus_GPa": 46.1, "bulk_modulus_bounds_GPa": [46.1, 48.2], "shear_modulus_bounds_GPa": [25.6, 31.6], "universal_anisotropy_index": 1.2, "bulk_over_shear_modulus": 1.65, "young_moduli_along_x_y_z_GPa": [84.8, 81.3, 88.2], "linear_compressibilities_along_x_y_z_per_TPa": [5.92, 9.11, 6.68], "longitudinal_sound_speed_km_per_s": 7.03, "transverse_sound_speed_km_per_s": 4.07, "mean_sound_speed_km_per_s": 4.51, "debye_temperature_K": 626, "minimum_lattice_thermal_conductivity_W_per_m_K": 1.8}, "ground_state": {"method": "r²SCAN", "program": "dft", "energy_above_hull_meV_per_atom": 0, "magnetic_order": "none"}, "run_times": {"this_property": ["r²SCAN relaxation in a fixed cell for the elastic constants, 9 runs (56 atoms, 36 k-points): from 15 s (1 step) to 37 s (4 steps) on 16 vCPUs (AMD EPYC), summing to 3.7 min."]}}